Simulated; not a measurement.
{"property": "core-level binding energies and their shifts (XPS)", "surface": "hydroxylated monoclinic ZrO₂(-111), with 4.5 bridging OH per nm²", "species": "BCl3 (boron trichloride), adsorbed whole. Its B is bonded to 1 O of the surface; 2 of its Cl are each bonded to 1 Zr of the surface. It accepts 2 hydrogen bonds. Within the slab 1 Zr–O bond opened and 1 Zr–O bond formed.", "structure_from": "r²SCAN+rVV10 in our DFT code relaxed it, after a search with a learned potential. It's the lowest structure found in which the adsorbate stays whole, and its reactions, which may lead lower, weren't searched for. In that functional it lies at -2.67 eV from the clean slab and the free adsorbate.", "series": ["Core levels after adsorption of chlorinating gases on hydroxylated monoclinic ZrO₂(-111), with 4.5 bridging OH per nm², changing the gas", "Core levels after adsorption of compounds of B on hydroxylated monoclinic ZrO₂(-111), with 4.5 bridging OH per nm², changing the ligands", "Core levels after adsorption of the compounds MCl3 on hydroxylated monoclinic ZrO₂(-111), with 4.5 bridging OH per nm², changing the central atom M", "Core levels after adsorption of BCl3 on hydroxylated crystalline oxides, changing the oxide", "Core levels after adsorption of BCl3 on monoclinic ZrO₂(-111), changing how the surface is ended"], "slab": "The slab was cut from the bulk crystal, with 3 trilayers, of which the lowest is held. Water was split on it, at places that were sought with the learned potential PET-MAD and ranked in r²SCAN+rVV10. Its back has the same ending, which is held too. Here its cell has 12 H, 78 O, 36 Zr, B and 3 Cl in all, on 1.33 nm², which makes 0.75 of the added species per nm². Every OH bridges two Zr, whereas half of those on the like face of HfO₂ are terminal, so the two differ in their sites as well as their cation.", "definition": "A binding energy is the energy that takes one electron out of that atom's core shell, with the other electrons relaxed and the nuclei held, as in the main line of an X-ray photoelectron spectrum (XPS). It counts from the clean face's vacuum level, with the substrate's own lines held where they are on the clean face, as spectra are aligned in practice. A measured spectrum counts from the sample's Fermi level, and so lies several eV lower, so it's the distances between the lines here, the substrate's included, that compare with one. A shift is this line less the other, so that a positive one is a higher binding energy. Its initial-state part is the change in the depth of the shell's Kohn–Sham level without a hole, and its final-state part is the rest, which is negative where the hole is better screened. Satellites, multiplets and vibrations are left out.", "method": "Plane-wave PAW DFT in VASP 6.6.1, in r²SCAN, HSE06 and PBEsol, all on that one structure, with a cutoff of 450 eV, real-space projectors, Gaussian smearing of 0.05 eV, the Γ point, and the Coulomb kernel cut off across the vacuum. The PAW files are H, O, Zr_sv, B and Cl_GW. Each energy is the difference of two self-consistent total energies, with and without the hole (ΔSCF). The hole is spherical and has no spin, and the rest of the core is frozen. The runs have no spin. The electron leaves the slab. Our own classical correction turns the thin slab, with a hole in every cell, into a thick solid with one hole. It treats the hole as a charge in a layered dielectric (after Komsa and Pasquarello, Phys. Rev. Lett. 110, 095505, 2013), whose permittivity is the slab's own answer to a field in r²SCAN. With a hole the bands' fillings are held, with few or no empty bands, so VASP's warnings of too few bands and of their order are expected. The energy is minimised until a step gains under 3 meV, or for at most 16 steps (twice, if those still gain over 30), in PBEsol from the ground state's orbitals, and then in each other functional from the last one's. That aims at the state which grows out of the ground state, though where the hole pulls an empty level down, electrons can drift into it. Charges are Bader's, from critic2, and count the hole's own. They're only a rough guide to a shift, since a hole makes its atom's basin swell, and the border between two atoms of one element moves easily. So a species' gain of Bader electrons overstates what the hole draws from the slab, most of all where its atom is bonded to the surface. A bond here is a distance within about 0.4 Å of the sum of two covalent radii.", "scale": "The calculation gives only differences, so each functional is made to match one measured line of each element, which no shift depends on: B 1s at 199.98 eV in BCl3 gas (as given by Beach, 1985); Cl 2p3/2 at 207.39 eV in HCl gas (as given by Beach, 1985); Zr 3d5/2 at 178.8 eV from the Fermi level in zirconium (as given by the X-Ray Data Booklet), with HSE06 made to match r²SCAN on ZrCl4 gas instead; O 1s at 539.9 eV in H2O gas (as given by Ozaki et al., 2016). ", "known_errors": "Our lab check was on OH, water and small molecules on oxides, half of them on TiO₂. r²SCAN missed 14 measured shifts between two lines of one element in one sample by 0.30 eV on average, or 11% of their mean size (HSE06 by 0.31 eV and PBEsol by 0.29 eV), and by 1.1 at most, and had the right sign in 14 of the 14 of 0.2 eV or more. It missed 4 distances between lines of unlike elements by 0.34 eV on average, or 0.16% (HSE06 by 0.26 eV and PBEsol by 0.53 eV), and by 0.5 at most. That met our own marks. It had no case like this one, with such a species on this sort of substrate, so these values' errors may be larger. A transition metal's own line in a compound is less sure: r²SCAN missed 6 measured shifts of Ti, Cr, Fe and Co between gases by 0.45 eV on average, or 18% (HSE06 by 0.30 eV). The scale of Zr is set in a metallic crystal, and carries over to other materials less well. On such scales r²SCAN's binding energies of gases were off from measurements by -0.1 to +0.1 eV for Sn, -1.2 to -0.3 eV for Ti, -1.1 to -0.3 eV for Cr, +0.3 to +0.4 eV for Fe and +0.2 to +0.9 eV for Co (at most 0.3%), and no other element was tested. A distance between such a line and another element's has that error too, and shifts between like compounds should be surer. On the molecules by which we chose the PAW files, r²SCAN's shifts differed on average from those of all-electron PySCF, whose whole core relaxes, by 0.10 eV for B (3%; 5 molecules; 0.12 eV in the final-state part alone), 0.09 eV for Cl (3%; 7 molecules; 0.03 eV in the final-state part alone), 0.05 eV for Zr (2%; 4 molecules; 0.05 eV in the final-state part alone) and 0.03 eV for O (2%; 8 molecules; 0.05 eV in the final-state part alone). In tests on a few insulators and semiconductors, a line moved by 0.03 eV on average and 0.16 at most with the holes twice as far apart, at the same coverage (21 holes, in PBEsol); by 0.03 eV on average and 0.10 at most with a thicker slab (9 holes, in PBEsol); by 0.01 eV on average and 0.08 at most with a finer k-mesh (15 holes, in PBEsol); by 0.03 eV on average and 0.13 at most with a cutoff of 600 eV and exact projectors (9 holes, in r²SCAN). Between our thin slabs of one compound, the distance of the substrate's own lines from each other varies by up to about 0.4 eV (0.7 in SrTiO₃). No shift of a surface species from a free molecule was checked against measurements, and such a one also has the error of the face's vacuum level. The lines are for this coverage, and include the field of the species in the other cells. In three PBEsol tests outside metals, a quarter of the coverage moved a line by 0.14 to 0.37 eV, or 14 to 27% of the species' change to the vacuum level. A line also depends on its structure: bonds 0.02 Å shorter moved one molecule's Hf 4f by 0.22 eV.", "substrate": {"about": "Its own lines are of a hole on one atom near the clean slab's middle, which is only 5 Å under its outermost atoms, moved by their initial-state shifts to the mean of that element's atoms there.", "binding_energy_eV": {"Zr 3d5/2": {"r²SCAN": 186.1, "HSE06": 186.12, "PBEsol": 185.78}, "O 1s": {"r²SCAN": 534.66, "HSE06": 534.63, "PBEsol": 534.83}}, "standard_deviation_of_those_atoms'_levels_in_r²SCAN_eV": {"Zr": 0.05, "O": 0.22}, "electronic_permittivity_in_the_slab's_middle_in_r²SCAN": 4.9, "change_of_the_vacuum_level_from_the_clean_face's_in_r²SCAN_eV": 0.33}, "lines": [{"line": "B 1s", "atom": "B1", "which_is": "B in BCl3, bonded to 3 Cl, and to O of the surface", "atoms_like_it_with_itself": 1, "bond_lengths_ang": {"Cl": [1.88, 1.89, 1.93], "surface O": [1.4]}, "height_over_the_clean_face's_outermost_heavy_atom_ang": 0.6, "binding_energy_eV": {"r²SCAN": 197.98, "HSE06": 197.96, "PBEsol": 197.98}, "shifts": [{"from": "free BCl3's B bonded to 3 Cl", "eV": {"r²SCAN": -2.0, "HSE06": -2.02, "PBEsol": -2.0}, "initial-state_part_in_r²SCAN_eV": -0.56, "final-state_part_in_r²SCAN_eV": -1.44}], "in_r²SCAN": {"bader_charge_without_and_with_the_hole_e": [2.13, 1.05], "species'_gain_of_bader_electrons_with_the_hole": 0.5, "correction_for_the_hole's_images_already_included_eV": 2.52}}, {"line": "Cl 2p3/2", "atom": "Cl2", "which_is": "Cl in BCl3, bonded to B, and to Zr of the surface", "atoms_like_it_with_itself": 2, "bond_lengths_ang": {"B": [1.88], "surface Zr": [2.88]}, "height_over_the_clean_face's_outermost_heavy_atom_ang": 1.2, "binding_energy_eV": {"r²SCAN": 204.47, "HSE06": 204.51, "PBEsol": 204.47}, "shifts": [{"from": "free BCl3's Cl bonded to B", "eV": {"r²SCAN": -2.4, "HSE06": -2.39, "PBEsol": -2.39}, "initial-state_part_in_r²SCAN_eV": -0.83, "final-state_part_in_r²SCAN_eV": -1.57}], "in_r²SCAN": {"bader_charge_without_and_with_the_hole_e": [-0.71, 0.02], "species'_gain_of_bader_electrons_with_the_hole": 0.17, "range_of_the_like_atoms'_initial-state_shifts_from_this_one_eV": [0.0, 0.19], "correction_for_the_hole's_images_already_included_eV": 2.56}}, {"line": "Cl 2p3/2", "atom": "Cl3", "which_is": "Cl in BCl3, bonded to B", "atoms_like_it_with_itself": 1, "bond_lengths_ang": {"B": [1.89]}, "hydrogen_bonds": ["accepted from O, 2.32 Å from the H"], "height_over_the_clean_face's_outermost_heavy_atom_ang": 1.2, "binding_energy_eV": {"r²SCAN": 204.34, "HSE06": 204.35, "PBEsol": 204.35}, "shifts": [{"from": "free BCl3's Cl bonded to B", "eV": {"r²SCAN": -2.54, "HSE06": -2.54, "PBEsol": -2.52}, "initial-state_part_in_r²SCAN_eV": -0.96, "final-state_part_in_r²SCAN_eV": -1.58}], "in_r²SCAN": {"bader_charge_without_and_with_the_hole_e": [-0.71, 0.02], "species'_gain_of_bader_electrons_with_the_hole": 0.17, "correction_for_the_hole's_images_already_included_eV": 2.57}}, {"line": "Zr 3d5/2", "atom": "Zr4", "which_is": "surface Zr bonded to 6 O, and to Cl of the species", "atoms_like_it_with_itself": 2, "bond_lengths_ang": {"O": [2.0, 2.06, 2.08, 2.12, 2.26, 2.38], "species Cl": [2.88]}, "height_over_the_clean_face's_outermost_heavy_atom_ang": -1.6, "binding_energy_eV": {"r²SCAN": 186.3, "HSE06": 186.33, "PBEsol": 185.97}, "shifts": [{"from": "the substrate's own line", "eV": {"r²SCAN": 0.2, "HSE06": 0.21, "PBEsol": 0.19}, "initial-state_part_in_r²SCAN_eV": 0.13, "final-state_part_in_r²SCAN_eV": 0.07}], "in_r²SCAN": {"bader_charge_without_and_with_the_hole_e": [2.62, 2.67], "range_of_the_like_atoms'_initial-state_shifts_from_this_one_eV": [0.0, 0.27], "correction_for_the_hole's_images_already_included_eV": 2.22}}, {"line": "O 1s", "atom": "O5", "which_is": "surface O bonded to 3 Zr, and to B of the species", "atoms_like_it_with_itself": 1, "bond_lengths_ang": {"Zr": [2.36, 2.38, 2.39], "species B": [1.4]}, "height_over_the_clean_face's_outermost_heavy_atom_ang": -0.8, "binding_energy_eV": {"r²SCAN": 536.31, "HSE06": 536.35, "PBEsol": 536.38}, "shifts": [{"from": "the substrate's own line", "eV": {"r²SCAN": 1.65, "HSE06": 1.71, "PBEsol": 1.55}, "initial-state_part_in_r²SCAN_eV": 1.03, "final-state_part_in_r²SCAN_eV": 0.62}], "in_r²SCAN": {"bader_charge_without_and_with_the_hole_e": [-1.54, -0.92], "correction_for_the_hole's_images_already_included_eV": 2.39}}, {"line": "Zr 3d5/2", "atom": "Zr6", "which_is": "surface Zr bonded to 8 O", "atoms_like_it_with_itself": 1, "bond_lengths_ang": {"O": "2.08 to 2.32"}, "height_over_the_clean_face's_outermost_heavy_atom_ang": -1.9, "binding_energy_eV": {"r²SCAN": 186.31, "HSE06": 186.33, "PBEsol": 185.98}, "shifts": [{"from": "the substrate's own line", "eV": {"r²SCAN": 0.21, "HSE06": 0.21, "PBEsol": 0.2}, "initial-state_part_in_r²SCAN_eV": 0.16, "final-state_part_in_r²SCAN_eV": 0.05}], "in_r²SCAN": {"bader_charge_without_and_with_the_hole_e": [2.67, 2.71], "correction_for_the_hole's_images_already_included_eV": 2.21}}, {"line": "O 1s", "atom": "O7", "which_is": "surface O bonded to H and 2 Zr", "atoms_like_it_with_itself": 1, "bond_lengths_ang": {"H": [0.96], "Zr": [2.18, 2.3]}, "hydrogen_bonds": ["donated to Cl, 2.30 Å from the H"], "height_over_the_clean_face's_outermost_heavy_atom_ang": -0.3, "binding_energy_eV": {"r²SCAN": 535.59, "HSE06": 535.58, "PBEsol": 535.64}, "shifts": [{"from": "the substrate's own line", "eV": {"r²SCAN": 0.93, "HSE06": 0.94, "PBEsol": 0.81}, "initial-state_part_in_r²SCAN_eV": 0.07, "final-state_part_in_r²SCAN_eV": 0.86}], "in_r²SCAN": {"bader_charge_without_and_with_the_hole_e": [-1.32, -0.83], "correction_for_the_hole's_images_already_included_eV": 2.35}}], "agreement_of_the_functionals": {"shifts_whose_sign_they_agree_on": 7, "shifts_whose_sign_they_disagree_on": 0, "their_mean_span": "0.06 eV, or 4% of the shifts' mean size"}, "clean_face's_top_atoms'_binding_energies_in_r²SCAN_eV": ["O bonded to H and 2 Zr, 0.0 Å deep: 535.68", "O bonded to H and 2 Zr, 0.3 Å deep: 536.22", "Zr bonded to 7 O, 1.2 Å deep: 186.55", "O bonded to 3 Zr, 1.2 Å deep: 534.07", "Zr bonded to 6 O, 1.7 Å deep: 185.88", "O bonded to 4 Zr, 2.6 Å deep: 534.58", "Zr bonded to 7 O, 2.0 Å deep: 186.24", "O bonded to 3 Zr, 1.8 Å deep: 534.34", "O bonded to 3 Zr, 2.8 Å deep: 534.17"], "structure": {"about": "In Å, with z along the outward normal. The atoms with lines are numbered, and the rest of the species and the slab's nearest atoms follow.", "cell_ang": [[11.97, 0.0, 0.0], [-4.981, 11.115, 0.0], [0.0, 0.0, 22.0]], "atoms": ["B1 0.00 0.00 0.00", "Cl2 1.13 -1.40 0.53", "Cl3 -1.74 -0.41 0.60", "Zr4 0.57 -1.98 -2.24", "O5 0.03 0.17 -1.39", "Zr6 -1.89 3.91 -2.52", "O7 -2.03 2.27 -0.91", "Cl 0.53 1.65 0.85", "H -1.44 2.30 -0.15", "O 0.48 -2.37 -4.20", "O 2.51 -1.31 -2.49", "O -3.23 2.39 -2.98", "O -0.74 -3.45 -1.57", "O 1.76 -3.70 -1.89", "O 0.02 3.96 -1.57", "Zr -2.09 0.66 -2.38", "O -3.05 4.81 -0.90", "O -1.57 4.04 -4.74", "H -3.18 4.10 -0.26", "O -3.57 5.10 -3.46", "O -1.49 -1.35 -2.92", "O -0.93 5.93 -2.94", "O -0.63 2.08 -3.21", "H -3.12 -2.01 -0.37", "Zr 1.12 2.20 -1.94", "H 3.14 1.29 -0.15", "O 2.79 1.09 -1.02", "H 4.04 -1.36 -0.24", "O -3.93 0.06 -1.90", "O 2.07 1.34 -3.48", "O -3.67 -2.58 -0.93", "Zr 3.70 -3.14 -2.36"]}, "run_times": ["the ground state of a slab in VASP, in PBEsol and then r²SCAN and then HSE06, with its answer to a field (130 atoms): 2,082 s on 16 vCPUs (AMD EPYC).", "a core hole of a slab in VASP, in PBEsol and then r²SCAN and then HSE06, 7 runs (130 atoms): 1,674 to 2,422 s each on 16 vCPUs (AMD EPYC, Intel Xeon)."]}